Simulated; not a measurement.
{"formula": "Zr2CoGe", "space_group": "P2_1/m", "property": "relaxed structure and formation energy", "method": {"name": "r²SCAN", "program": "dft", "known_error": "On magnetic metals in our tests, it missed measured formation enthalpies by 0.08 eV per atom and volumes by 2% on average. Its competing phases and elements may have used any of our builds. Put on one zero, their energies agreed within 0.13 meV per atom in nine of ten, but about one magnetic run in fifty ended in another state."}, "notes": ["A learned potential took the relaxation's first steps, and DFT finished it. No distortion of lower symmetry was looked for, except any that an order of spins or orbitals brings, so the crystal may be unstable against one.", "The hull is built from a list of measured and predicted phases of these elements, in the same method. Most of those were relaxed by a learned potential and then loosely by DFT, which in a few left the potential's cell as it was.", "In our tests the cohesive energies of 22 transition metals missed by 0.4 eV per atom on average, and a compound carries its elements' errors in proportion.", "The states at the Fermi level are averaged over about 0.1 eV.", "A label such as Zr1 counts that element's sites, in the structure's order.", "The formation energy is relative to ω-Zr (lower in r²SCAN than its usual form), ferromagnetic fcc Co (lower in r²SCAN than its usual form) and diamond Ge.", "Our list of phases has no other structure of this formula, so none was compared.", "r²SCAN puts the magnetic metals Cr, Fe and Co too low in energy beside many of their compounds, so one that has been made can seem unstable, most of all where that element is among its competing phases. In our tests, the formation energies of CoSb, Co₂P, Zr₂Co, HfCo₂, FeGe, FeSi and Cr₃Si lay about 0.1 to 0.2 eV per atom above measured ones, but those of Pt's alloys with Cr or Fe (CrPt₃, FePt, FePt₃ and Fe₃Pt) lay about as far below.", "r²SCAN can give a metal moments that are too large, or that the real one lacks, and can choose the wrong order."], "structure": {"cell": {"a": 5.414, "b": 3.79, "c": 7.466, "beta": 110.82}, "sites": [["Zr", "2e", 0.2064, 0.25, 0.4413], ["Zr", "2e", 0.221, 0.25, 0.9119], ["Co", "2e", 0.659, 0.25, 0.289], ["Ge", "2e", 0.6609, 0.25, 0.7899]], "relaxed_in": "r²SCAN", "before_relaxation": {"source": "a calculated one from the Alexandria database", "space_group": "P2_1/m", "cell": {"a": 5.457, "b": 3.785, "c": 7.466, "beta": 110.97}, "sites": [["Zr", "2e", 0.2073, 0.25, 0.4429], ["Zr", "2e", 0.219, 0.25, 0.9084], ["Co", "2e", 0.6553, 0.25, 0.2927], ["Ge", "2e", 0.6636, 0.25, 0.792]]}}, "values": {"formation_energy_eV_per_atom": -0.59, "energy_above_hull_meV_per_atom": 63, "cohesive_energy_eV_per_atom": 5.59, "band_gap_eV": 0.0, "states_at_fermi_level_per_eV_per_atom": 0.85, "unenhanced_sommerfeld_coefficient_mJ_per_K2_per_mol_of_atoms": 1.99, "density_g_per_cm3": 7.28, "volume_Å3_per_atom": 17.9, "magnetic_order": "antiferromagnetic", "kind_of_order_is_decided_in_this_method": true, "net_moment_μB_per_formula_unit": 0.0, "dimensions_of_bonding": 3, "is_polar": false, "nearest_neighbours_Å": {"Co–Ge": 2.49, "Zr–Co": 2.64}, "neighbours": {"Zr1": "4 Co (2 at 2.67, 1 at 2.77 and 1 at 3.05 Å), 3 Ge (2 at 2.82 and 1 at 2.88 Å) and 7 Zr at 3.28 to 3.53 Å", "Zr2": "3 Co (2 at 2.64 and 1 at 2.97 Å), 4 Ge (2 at 2.82 and 2 at 2.84 Å) and 7 Zr at 3.40 to 3.64 Å", "Co": "2 Ge at 2.49 Å and 7 Zr at 2.64 to 3.05 Å", "Ge": "2 Co at 2.49 Å (99° apart) and 7 Zr (4 at 2.82, 2 at 2.84 and 1 at 2.88 Å)"}, "shortest_distances_of_other_pairs_Å": {"Co–Co": 3.79, "Ge–Ge": 3.79}, "lowest_mixture_of_other_formulas": [{"formula": "Zr5Ge3", "space_group": "P6_3/mcm", "share_of_atoms": 0.667, "formation_energy_eV_per_atom": -0.874, "structure_is_from": "the Materials Project"}, {"formula": "Zr6Co23", "space_group": "Fm-3m", "share_of_atoms": 0.284, "formation_energy_eV_per_atom": -0.195, "structure_is_from": "the Materials Project"}, {"formula": "ZrCo", "space_group": "Pm-3m", "share_of_atoms": 0.049, "formation_energy_eV_per_atom": -0.318, "structure_is_from": "the Materials Project"}], "energy_above_that_mixture_meV_per_atom": 63}, "notes_on_the_results": {"notes": ["The relaxed crystal is itself among the listed phases, one from Alexandria."]}, "run_times": {"relaxation_and_ground_state": ["The learned potential PET-OMat, first guess at the structure, which DFT may not use (8 atoms): 11 s on 4 vCPUs (AMD EPYC).", "r²SCAN single point, 22 runs: from 9 s (8 atoms, 240 k-points, light settings) to 5.3 min (16 atoms, 336 k-points, spin-polarised) on 4 vCPUs, summing to 25 min.", "r²SCAN single point (32 atoms, 75 k-points, spin-polarised, light settings): 4 s on one H100 GPU.", "r²SCAN single point, 3 runs (16 atoms, spin-polarised, light settings): from 19 s (135 k-points) to 51 s (147 k-points) on 16 vCPUs (AMD EPYC), summing to 95 s.", "r²SCAN relaxation, 4 runs (spin-polarised, 6 steps): from 21 s to 85 s (both of those: 8 atoms, 270 k-points) on 16 vCPUs, summing to 3.6 min.", "r²SCAN single point (16 atoms, 120 k-points, spin-polarised, light settings): 2.8 min on 4 vCPUs (Intel Xeon).", "r²SCAN single point with band energies (16 atoms, 336 k-points, bands at 404 k-points, spin-polarised): 1.8 min on 16 vCPUs (AMD EPYC).", "Together these used 3.7 vCPU-hours and 4 s of an H100."]}}